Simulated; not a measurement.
{"formula": "HgIn2Te4", "space_group": "I-4", "property": "electric field gradients and quadrupole couplings", "method": {"name": "r²SCAN+rVV10", "program": "dft", "known_error": "These runs use's own PAW data, which differ from the ground state's."}, "notes": ["The gradients are for atoms at rest. Vzz is the tensor's principal value of largest size. A coupling is the size of eQVzz/h, for the isotope's tabulated quadrupole moment Q (Stone, IAEA, INDC(NDS)-0833, 2021). A site's number counts its element's sites in the structure's order.", "Spin–orbit coupling is left out, which can move the gradients at and beside Hg, In and Te. In our tests it moved some heavy elements' by next to nothing, and Bi's in Bi₂Se₃ by over half.", "We haven't compared a gradient at Hg with measurement, so the known error doesn't cover it.", "The remaining notes are on the crystal's structure and ground state.", "Without spin–orbit coupling, a narrow gap in r²SCAN+rVV10 of a compound of Sb, Te, Hg or Tl can be too wide as well as too narrow.", "With spin–orbit coupling a gap in r²SCAN+rVV10 is usually too narrow, so it needn't be nearer the real one than the gap without."], "structure": {"cell": {"a": 6.284, "c": 12.457}, "sites": [["Hg", "2a", 0, 0, 0], ["In", "2b", 0, 0, 0.5], ["In", "2c", 0, 0.5, 0.25], ["Te", "8g", 0.2221, 0.2732, 0.6383]], "relaxed_in": "r²SCAN+rVV10", "starting_structure": "a measured one from the Crystallography Open Database"}, "values": {"sites": {"Hg": {"Vzz_1e21_V_per_m2": -1.52, "asymmetry": 0.0, "Vzz_axis": "along c", "isotope": "201Hg", "quadrupole_coupling_size_MHz": 14.2, "highest_NQR_line_MHz": 7.11}, "In1": {"Vzz_1e21_V_per_m2": -1.79, "asymmetry": 0.0, "isotope": "115In", "quadrupole_coupling_size_MHz": 33.4, "highest_NQR_line_MHz": 5.57}, "In2": {"Vzz_1e21_V_per_m2": 2.7, "asymmetry": 0.0, "isotope": "115In", "quadrupole_coupling_size_MHz": 50.5, "highest_NQR_line_MHz": 8.41}, "Te": {"Vzz_1e21_V_per_m2": -21.7, "asymmetry": 0.42}}}, "ground_state": {"method": "r²SCAN+rVV10", "program": "dft", "energy_above_hull_meV_per_atom": 0, "magnetic_order": "none"}, "run_times": {"this_property": ["r²SCAN+rVV10 single point with electric field gradients (7 atoms, 144 k-points): 28 s on 4 vCPUs (Intel Xeon)."]}}